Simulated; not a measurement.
{"formula": "YInGe2", "space_group": "P4/mmm", "property": "electric field gradients and quadrupole couplings", "method": {"name": "r²SCAN", "program": "dft", "known_error": "In our tests on 74 crystals, 83 quadrupole couplings of various elements lay typically 10% from the measured ones, and within 25% four times in five, though small ones can be far off."}, "notes": ["The gradients are for atoms at rest. Vzz is the tensor's principal value of largest size. A coupling is the size of eQVzz/h, for the isotope's tabulated quadrupole moment Q (Stone, IAEA, INDC(NDS)-0833, 2021).", "Spin–orbit coupling is left out, which can move the gradients at and beside In. In our tests it moved some heavy elements' by next to nothing, and Bi's in Bi₂Se₃ by over half."], "caution": "Some of these results are doubtful; see the notes after them.", "structure": {"cell": {"a": 4.572, "c": 4.096}, "sites": [["Y", "1a", 0, 0, 0], ["In", "1c", 0.5, 0.5, 0], ["Ge", "2e", 0, 0.5, 0.5]], "relaxed_in": "r²SCAN", "starting_structure": "a calculated one from the Alexandria database"}, "values": {"sites": {"Y": {"Vzz_1e21_V_per_m2": -1.98, "asymmetry": 0.0}, "In": {"Vzz_1e21_V_per_m2": 7.83, "asymmetry": 0.0, "Vzz_axis": "along c", "isotope": "115In", "quadrupole_coupling_size_MHz": 146, "highest_NQR_line_MHz": 24.4}, "Ge": {"Vzz_1e21_V_per_m2": 12.9, "asymmetry": 0.22, "isotope": "73Ge", "quadrupole_coupling_size_MHz": 61.1, "highest_NQR_line_MHz": 10.2}}}, "ground_state": {"method": "r²SCAN", "program": "dft", "energy_above_hull_meV_per_atom": 101, "magnetic_order": "none"}, "notes_on_the_results": {"notes": ["By Löwdin's projections, In's p orbital along the axis of Vzz holds 0.55 electrons, and the two across it 0.67 each on average. These counts move charge from anions to cations, so they compare only between sites with like neighbours, and to about 0.03 electron. In our tests an imbalance of under 0.2 electron followed the gradient poorly.", "At Y and Ge, a coarser mesh of k-points may change the gradient by up to a quarter, or by 0.04 × 10²¹ V/m² where it is small."]}, "run_times": {"this_property": ["r²SCAN single point with electric field gradients (4 atoms, 11,664 k-points): 13 s on 16 vCPUs (AMD EPYC).", "r²SCAN single point with electric field gradients (4 atoms, 4,536 k-points): 28 s on 4 vCPUs (Intel Xeon).", "r²SCAN single point (4 atoms, 2,420 k-points): 24 s on 4 vCPUs (Intel Xeon).", "Together these used 6.9 vCPU-minutes."]}}